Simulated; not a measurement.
{"formula": "CaFe2O4", "space_group": "Cmcm", "property": "phonon spectrum", "method": {"name": "harmonic phonons by finite displacements in r²SCAN+U", "program": "The DFT code for the forces and phonopy 4.13 for the interpolation, with our own scripts for the force constants and sums", "known_error": "In our tests of r²SCAN on magnetic insulators, mostly with a U, the highest optical frequency at Γ, without any longitudinal shift, was typically 1% from the measured one and at worst 35% (17 crystals), and the entropy, which lacks the spins' part, up to 22% too low (4)."}, "notes": ["The force constants are from frozen waves at 12 distinct wavevectors, on a superlattice that is at least 10 Å across.", "Its magnetic state has less symmetry than its space group, as has any distortion that comes with it, which can split modes, and where it makes two kinds of one named point, the softer is listed.", "The LO–TO splitting is from Born charges and ε∞ found by perturbation theory with PBEsol+U, on the crystal as relaxed in PBEsol+U, with a U of 3.5 eV on Fe, so the longitudinal modes and the highest frequency are less sure than the rest.", "The optical frequencies at Γ are without the shift of the longitudinal modes.", "The sums over the modes are given whether or not the crystal survives to each temperature, and leave out anharmonicity, thermal expansion and the spins' part.", "An instability between the calculated wavevectors could be missed, as could a weak one to a uniform strain.", "The Debye temperature is that of a Debye spectrum with the same mean frequency, and can lie far from the usual one, which rests on the sound waves.", "The dispersion's lines are in the reciprocal axes of the conventional cell, and run from Γ up to the wave that doubles the primitive cell. A point with * is interpolated, which is least sure for the lowest branches, and can make a real mode imaginary. At ζ = 0 the longitudinal modes have their shift for that direction. The moments make some equivalent directions unlike. Each line is only one of those, and its indices don't say which.", "Wavevectors q are in the reciprocal axes of the conventional cell. After ≡ comes the shortest equivalent one.", "The remaining notes are on the crystal's structure and ground state.", "In our tests on oxides, the gap in r²SCAN with a U missed measured ones by 0.5 eV on average, and was about as often too wide as too narrow.", "r²SCAN+U can choose the wrong magnetic order, or give one to a crystal that really has none."], "caution": "The crystal's structure or ground state is in some doubt; see the notes after the results.", "values": {"has_imaginary_modes": false, "highest_frequency_cm-1": 694, "optical_frequencies_at_gamma_cm-1": [91, 105, 118, 123, 160, 172, 177, 206, 210, 225, 234, 249, 260, 266, 268, 283, 287, 325, 336, 338, 347, 349, 352, 354, 362, 385, 396, 396, 426, 433, 443, 480, 485, 508, 550, 562, 580, 615, 681], "highest_longitudinal_frequency_at_gamma_cm-1": 683, "frequencies_at_zone_boundary_cm-1": {"q = (0, 0, 1/2)": [63, 63, 73, 73, 121, 121, 126, 126, 165, 165, 200, 200, 246, 246, 252, 252, 263, 263, 290, 290, 337, 337, 351, 351, 352, 352, 355, 355, 388, 388, 429, 429, 442, 442, 504, 504, 551, 551, 570, 570, 694, 694], "q = (1, 0, 0) ≡ (0, 1, 0)": [81, 82, 124, 128, 129, 134, 134, 142, 161, 170, 172, 175, 227, 232, 240, 261, 270, 271, 305, 316, 318, 327, 334, 335, 347, 375, 378, 392, 401, 416, 417, 427, 436, 439, 468, 513, 554, 568, 593, 598, 638, 638], "q = (1, 0, 1/2) ≡ (0, 1, 1/2)": [82, 82, 117, 117, 132, 132, 141, 141, 164, 164, 172, 172, 243, 243, 266, 266, 271, 271, 284, 284, 323, 323, 331, 331, 363, 363, 389, 389, 397, 397, 431, 431, 439, 439, 490, 490, 568, 568, 581, 581, 645, 645], "q = (1/2, 1/2, 1/2)": [133, 133, 161, 161, 179, 179, 197, 197, 210, 210, 240, 240, 266, 266, 287, 287, 309, 309, 328, 328, 347, 347, 366, 366, 390, 390, 391, 391, 418, 418, 437, 437, 445, 445, 476, 476, 529, 529, 563, 563, 605, 605], "q = (1/2, 1/2, 0)": [133, 137, 152, 162, 171, 186, 189, 206, 208, 220, 237, 240, 248, 274, 289, 293, 301, 319, 324, 328, 337, 362, 366, 373, 380, 380, 395, 398, 399, 402, 442, 444, 446, 477, 481, 486, 505, 509, 571, 573, 592, 613]}, "dispersion_cm-1": {"(ζ, 0, 0)": {"ζ = 0": [0, 0, 0, 91, 105, 118, 123, 172, 177, 183, 206, 210, 225, 234, 249, 266, 268, 278, 287, 325, 326, 336, 338, 347, 349, 352, 358, 385, 396, 396, 426, 433, 442, 480, 485, 508, 547, 562, 562, 580, 615, 681], "ζ = 1/2*": [128, 136, 156, 173, 182, 186, 186, 190, 212, 229, 233, 243, 249, 251, 285, 293, 317, 322, 336, 338, 341, 344, 353, 374, 376, 384, 390, 401, 405, 424, 427, 430, 461, 474, 474, 488, 501, 512, 567, 579, 590, 613], "ζ = 1": [81, 82, 124, 128, 129, 134, 134, 142, 161, 170, 172, 175, 227, 232, 240, 261, 270, 271, 305, 316, 318, 327, 334, 335, 347, 375, 378, 392, 401, 416, 417, 427, 436, 439, 468, 513, 554, 568, 593, 598, 638, 638]}, "(0, ζ, 0)": {"ζ = 0": [0, 0, 0, 91, 105, 118, 123, 160, 172, 177, 210, 219, 225, 234, 249, 262, 268, 270, 287, 325, 329, 336, 347, 349, 352, 354, 362, 385, 396, 396, 426, 431, 433, 480, 485, 508, 542, 561, 562, 593, 615, 681], "ζ = 1/2*": [52, 78, 85, 121, 123, 125, 130, 138, 164, 171, 175, 198, 209, 252, 260, 264, 266, 285, 289, 327, 330, 333, 336, 342, 343, 351, 370, 394, 396, 402, 418, 426, 435, 467, 478, 511, 549, 559, 580, 598, 621, 664], "ζ = 1": [81, 82, 124, 128, 129, 134, 134, 142, 161, 170, 172, 175, 227, 232, 240, 261, 270, 271, 305, 316, 318, 327, 334, 335, 347, 375, 378, 392, 401, 416, 417, 427, 436, 439, 468, 513, 554, 568, 593, 598, 638, 638]}, "(0, 0, ζ)": {"ζ = 0": [0, 0, 0, 91, 112, 118, 123, 160, 172, 177, 206, 210, 234, 242, 251, 260, 266, 273, 283, 287, 325, 337, 342, 349, 350, 352, 354, 362, 385, 396, 426, 433, 443, 453, 485, 508, 550, 551, 562, 580, 681, 683], "ζ = 1/4*": [34, 38, 65, 83, 100, 119, 122, 161, 169, 178, 185, 210, 240, 244, 252, 259, 266, 266, 282, 291, 333, 339, 340, 350, 352, 353, 354, 360, 385, 393, 427, 432, 441, 449, 492, 510, 549, 554, 563, 577, 688, 688], "ζ = 1/2": [63, 63, 73, 73, 121, 121, 126, 126, 165, 165, 200, 200, 246, 246, 252, 252, 263, 263, 290, 290, 337, 337, 351, 351, 352, 352, 355, 355, 388, 388, 429, 429, 442, 442, 504, 504, 551, 551, 570, 570, 694, 694]}}, "density_of_states": {"bin_width_cm-1": 40, "percent_of_modes": [0, 1, 3, 9, 9, 7, 8, 9, 11, 11, 9, 6, 5, 4, 5, 3, 1, 0]}, "mean_frequency_cm-1": 337, "mean_frequency_by_element_cm-1": {"Ca": 242, "Fe": 236, "O": 411}, "debye_temperature_of_the_mean_frequency_K": 646, "widest_gap_cm-1": 0, "zero_point_energy_meV_per_atom": 62.7, "vibrational_free_energy_meV_per_atom": {"50 K": 63, "100 K": 62, "200 K": 54, "298 K": 39, "600 K": -45, "1000 K": -212}, "vibrational_entropy_J_per_K_mol_atoms": {"50 K": 0.6, "100 K": 3.4, "200 K": 11.3, "298 K": 18.4, "600 K": 33.7, "1000 K": 46.0}, "isochoric_heat_capacity_J_per_K_mol_atoms": {"50 K": 1.8, "100 K": 7.1, "200 K": 15.7, "298 K": 19.7, "600 K": 23.4, "1000 K": 24.4}, "isochoric_specific_heat_at_298_K_J_per_g_K": 0.641, "mean_on_site_force_constant_N_per_m": {"Ca": 159, "Fe": 225, "O": 173}, "rms_displacement_along_one_axis_at_298_K_Å": {"Ca": 0.074, "Fe": 0.069, "O": 0.073}, "rms_displacement_along_one_axis_at_0_K_Å": {"Ca": 0.045, "Fe": 0.04, "O": 0.054}, "rms_displacement_by_axis_at_298_K_Å": {"Ca": {"a": 0.062, "b": 0.075, "c": 0.084}, "Fe": {"a": 0.075, "b": 0.067, "c": 0.064}, "O": {"a": 0.072, "b": 0.074, "c": 0.072}}}, "measured": ["Measured on CaFe2O4 (Pnma): heat capacity 150.2 J/(mol K) (298 K).", "Measured on CaFe2O4 (Pnma): heat capacity 153.7 J/(mol K), or 21.95 J/(K·mol of atoms) (298.15 K, evaluated compilation).", "Measured on Ca(FeO2)2 (Pnma): highest zone-centre phonon 661 cm⁻¹ (single crystal, 20 K, polarized Raman scattering).", "Measured on Ca(FeO2)2 (Pnma): highest zone-centre phonon 654 cm⁻¹ (single crystal, 300 K, polarized Raman scattering).", "Measured on CaFe2O4 (Pnma): standard entropy 34.74 cal/(mol K) (298 K).", "Measured on CaFe2O4 (Pnma): standard entropy 145.7 J/(mol K), or 20.81 J/(K·mol of atoms) (298 K).", "Measured on CaFe2O4 (Pnma): standard entropy 145.18 J/(mol K), or 20.74 J/(K·mol of atoms) (298 K)."], "structure": {"cell": {"a": 3.035, "b": 9.882, "c": 10.001}, "sites": [["Ca", "4c", 0, 0.1116, 0.25], ["Fe", "8f", 0, 0.3653, 0.0719], ["O", "4a", 0, 0, 0], ["O", "4c", 0, 0.439, 0.25], ["O", "8f", 0, 0.2678, 0.6075]], "relaxed_in": "r²SCAN+U (U = 2.5 eV on Fe)", "starting_structure": "a calculated one from the Materials Project"}, "ground_state": {"method": "r²SCAN+U", "program": "dft", "energy_above_hull_meV_per_atom": 21, "magnetic_order": "antiferromagnetic"}, "notes_on_the_results": {"notes": ["The zone's boundary is listed only where a wave doubles the cell. The softest mode there has 66% of its kinetic energy on Fe, 22% on O and 12% on Ca, and moves the atoms mostly along a. Fe moves furthest.", "The spectrum has no gap wider than 6 cm⁻¹.", "The forces are those of its calculated antiferromagnetic order at 0 K.", "The remaining notes are on the crystal's structure and ground state.", "The crystal lies 21 meV per atom above another structure of this formula, one from the Materials Project in space group Pnma.", "In its magnetic order, a distortion shifts atoms by up to 0.02 Å, which is averaged out in the structure that is given."]}, "run_times": {"this_property": ["r²SCAN+U single point, 156 runs (spin-polarised): from 22 s (28 atoms, 96 k-points) to 2.5 min (56 atoms, 48 k-points) on 16 vCPUs, summing to 2.8 h.", "PBEsol+U single point (28 atoms, 40 k-points, spin-polarised): 22 s on 4 vCPUs (AMD EPYC).", "PBEsol+U single point (28 atoms, 126 k-points, spin-polarised): 19 s on 16 vCPUs (AMD EPYC).", "PBEsol+U relaxation (28 atoms, 40 k-points, spin-polarised, 6 steps): 15 s on 16 vCPUs (AMD EPYC).", "PBEsol+U single point with band energies, 3 runs (28 atoms, 126 k-points, spin-polarised): from 17 s (bands at 15 k-points) to 50 s (bands at 89 k-points) on 16 vCPUs, summing to 97 s.", "PBEsol+U DFPT permittivity and Born charges with their ground state (28 atoms, 48 k-points, further k-points of its own for the field's response, spin-polarised): 80 s on 16 vCPUs (AMD EPYC).", "phonopy, phonon spectrum and thermal properties from given force constants (14 atoms): 4 s on 4 vCPUs (AMD EPYC).", "phonopy, phonon density of states from given force constants (14 atoms): 3 s on 4 vCPUs (AMD EPYC).", "phonopy, phonon dispersion from given force constants (14 atoms): 2 s on 4 vCPUs (AMD EPYC).", "Together these used 45 vCPU-hours."]}}